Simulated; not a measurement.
{"formula": "YAlS3", "space_group": "Ama2", "property": "orbital make-up of the electronic states", "method": {"name": "r²SCAN+rVV10, with Löwdin's projections of the states", "program": "our DFT code", "known_error": "In our tests on 61 crystals, our DFT code and VASP agreed within 0.05 eV on a centre and 1 point on a share nine times in ten, but another choice of orbitals often changes a share by 10 to 60% of itself, and typically moves a centre by 0.1 eV, or by 0.3 for an early metal's d and 0.7 for a metal's p."}, "notes": ["Our DFT code projects the states on free atoms' orbitals, made orthogonal by Löwdin's method, and our own script averages over energy, so counts and shares are approximate.", "A shell's centre is the mean energy of the middle 80% of its filled states, over all its element's atoms, and its marks are the means around their 10% and 90% points. Its count includes its share of the bonds, so a formally empty shell has one too.", "Energies are from the valence-band top, and states are counted down to −17 eV. A shell may have gaps between its marks, so its centre is a mean and needn't be a level. Weight in a distant band can pull a mark far out, and the centre too.", "The shares of the highest filled and the lowest empty state are means over any states that are degenerate with them. Those within 0.3 eV can differ, since a flatter band nearby can outweigh that state.", "The rest of the states lies in shells that aren't named, such as most elements' outer s, or in no orbital, as between the atoms. Most metals' empty p shells aren't projected on, so their neighbours' counts and shares take in part of that weight.", "The d shell of Y is wide enough to take in part of the neighbours' states, so its weight in the filled states can be too high.", "The remaining notes are on the crystal's structure and ground state.", "The gap in r²SCAN+rVV10 is typically 20 to 30% too narrow, by our tests."], "structure": {"cell": {"a": 3.864, "b": 20.73, "c": 6.327}, "sites": [["Y", "4b", 0.25, 0.17, 0], ["Al", "4b", 0.25, 0.3828, 0.0651], ["S", "4b", 0.25, 0.0735, 0.7008], ["S", "4b", 0.25, 0.2833, 0.2273], ["S", "4b", 0.25, 0.3883, 0.7163]], "relaxed_in": "r²SCAN+rVV10", "starting_structure": "a calculated one from the Alexandria database"}, "values": {"filled_shells": {"Y 4d": {"electrons_per_atom": 1.7, "centre_eV": null, "lower_mark_eV": null, "upper_mark_eV": -0.8}, "Al 3p": {"electrons_per_atom": 1.6, "centre_eV": null, "lower_mark_eV": null, "upper_mark_eV": -1.9}, "S 3p": {"electrons_per_atom": 4.8, "centre_eV": -1.79, "lower_mark_eV": -3.8, "upper_mark_eV": -0.5}}, "shares_within_0.3_eV_of_the_valence_band_top_percent": {"S 3p": 92, "Y 4d": 3, "Al 3p": 1, "the rest": 4}, "shares_within_0.3_eV_of_the_conduction_band_bottom_percent": {"Y 4d": 67, "S 3p": 7, "Al 3p": 6, "the rest": 20}, "shares_of_the_highest_filled_state_percent": {"S 3p": 95, "Y 4d": 1, "Al 3p": 1, "the rest": 3}, "shares_of_the_lowest_empty_state_percent": {"Y 4d": 59, "S 3p": 9, "Al 3p": 8, "the rest": 25}}, "ground_state": {"method": "r²SCAN+rVV10", "program": "our DFT code", "energy_above_hull_meV_per_atom": 65, "magnetic_order": "none"}, "notes_on_the_results": {"notes": ["Part of Y 4d lies far down, among the s bands, which pull its lower mark down to −11.5 eV, and can pull its centre too, which comes out at −3.17 eV, so neither is given as a value.", "Part of Al 3p lies far down, among the s bands, which pull its lower mark down to −11.8 eV, and can pull its centre too, which comes out at −5.87 eV, so neither is given as a value."]}, "run_times": {"this_property": ["Our DFT code, r²SCAN+rVV10 single point with density of states (10 atoms, 112 k-points, 1,134-point k-mesh for the density of states): 42 s on 16 vCPUs (AMD EPYC)."]}}